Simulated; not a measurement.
{"formula": "CuSbSe2", "space_group": "Pnma", "property": "a calculation that gave no result", "of": {"calculation": "the study of a defect", "settings": {"put": "Yb", "on": "Sb", "light": true}}, "method": {"name": "the study of a defect, for the crystal as relaxed in r²SCAN+rVV10", "program": "VASP 6.6.1"}, "notes": ["The remaining notes are on the crystal's structure and ground state.", "r²SCAN+rVV10 puts Cu's and Ag's filled d levels too high, so such a compound's gap is typically 0.6 to 1.1 eV too narrow, and can close."], "structure": {"cell": {"a": 6.347, "b": 3.969, "c": 14.923}, "sites": [["Cu", "4c", 0.2462, 0.25, 0.1716], ["Sb", "4c", 0.2749, 0.25, 0.9404], ["Se", "4c", 0.1213, 0.25, 0.3236], ["Se", "4c", 0.3756, 0.25, 0.5972]], "relaxed_in": "r²SCAN+rVV10", "starting_structure": "a calculated one from the Materials Project"}, "ground_state": {"method": "r²SCAN+rVV10", "program": "our DFT code", "energy_above_hull_meV_per_atom": 0, "magnetic_order": "none"}, "notes_on_the_results": {"notes": ["Its levels aren't settled, since at a charge of +1 and −1 a run didn't finish or didn't settle."]}, "run_times": {"this_calculation": ["Our DFT code, r²SCAN single point, 2 runs (16 atoms): 11 s (24 k-points) and 31 s (112 k-points) on 4 vCPUs (AMD EPYC).", "Our DFT code, r²SCAN single point with band energies, 3 runs (16 atoms, 72 k-points): from 9 s (bands at 32 k-points) to 17 s (bands at 95 k-points) on 16 vCPUs (AMD EPYC), summing to 36 s.", "Our DFT code, r²SCAN single point with band energies, 2 runs (16 atoms): 22 s (72 k-points, bands at 6 k-points) and 24 s (64 k-points, bands at 4 k-points) on 4 vCPUs (AMD EPYC).", "Our DFT code, HSE06 single point with band energies (16 atoms, 64 k-points, bands at 3 k-points): 3.3 min on 32 vCPUs (AMD EPYC).", "Our DFT code, HSE06 single point (16 atoms, 64 k-points): 2.2 min on 32 vCPUs (AMD EPYC).", "Our DFT code, r²SCAN DFPT Γ-point phonons, permittivity and Born charges with their ground state (16 atoms, 72 k-points, 200-point k-mesh for the density and further k-points of its own for the field's response): 6.0 min on 16 vCPUs (AMD EPYC)."]}}